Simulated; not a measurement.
{"formula": "CsNaPtSb2", "space_group": "Cmcm", "property": "orbital make-up of the electronic states", "method": {"name": "r²SCAN+rVV10, with Löwdin's projections of the states", "program": "our DFT code", "known_error": "In our tests on 61 crystals, our DFT code and VASP agreed within 0.05 eV on a centre and 1 point on a share nine times in ten, but another choice of orbitals often changes a share by 10 to 60% of itself, and typically moves a centre by 0.1 eV, or by 0.3 for an early metal's d and 0.7 for a metal's p."}, "notes": ["Our DFT code projects the states on free atoms' orbitals, made orthogonal by Löwdin's method, and our own script averages over energy, so counts and shares are approximate.", "A shell's centre is the mean energy of the middle 80% of its filled states, over all its element's atoms, and its marks are the means around their 10% and 90% points. Its count includes its share of the bonds, so a formally empty shell has one too.", "Energies are from the valence-band top, and states are counted down to −12 eV, or −17 for Cs 5p, Sb 5s and Sb 5p. A shell may have gaps between its marks, so its centre is a mean and needn't be a level. Weight in a distant band can pull a mark far out, and the centre too.", "The shares of the highest filled and the lowest empty state are means over any states that are degenerate with them. Those within 0.3 eV can differ, since a flatter band nearby can outweigh that state.", "The rest of the states lies in shells that aren't named, such as most elements' outer s, or in no orbital, as between the atoms. Most metals' empty p shells aren't projected on, so their neighbours' counts and shares take in part of that weight.", "The empty d shell of Cs isn't projected on, so the other atoms' shares take in part of that weight.", "These states are calculated without spin–orbit coupling, which would split Cs 5p, Pt 5d and Sb 5p.", "The remaining notes are on the crystal's structure and ground state.", "Without spin–orbit coupling, a narrow gap in r²SCAN+rVV10 of a compound of Sb, Te, Hg or Tl can be too wide as well as too narrow."], "values": {"filled_shells": {"Cs 5p": {"electrons_per_atom": 6.0, "centre_eV": -9.51, "lower_mark_eV": -9.9, "upper_mark_eV": -9.0}, "Pt 5d": {"electrons_per_atom": 9.2, "centre_eV": -2.76, "lower_mark_eV": -4.5, "upper_mark_eV": -1.0}, "Sb 5s": {"electrons_per_atom": 1.7, "centre_eV": -9.19, "lower_mark_eV": -11.4, "upper_mark_eV": -5.3}, "Sb 5p": {"electrons_per_atom": 3.8, "centre_eV": -2.51, "lower_mark_eV": -5.7, "upper_mark_eV": -0.7}}, "shares_within_0.3_eV_of_the_valence_band_top_percent": {"Pt 5d": 69, "Sb 5p": 22, "the rest": 9}, "shares_within_0.3_eV_of_the_conduction_band_bottom_percent": {"Sb 5p": 76, "Pt 5d": 7, "Sb 5s": 2, "the rest": 15}, "shares_of_the_highest_filled_state_percent": {"Pt 5d": 75, "Sb 5p": 15, "the rest": 9}, "shares_of_the_lowest_empty_state_percent": {"Sb 5p": 76, "Pt 5d": 6, "Sb 5s": 1, "the rest": 18}}, "structure": {"cell": {"a": 7.33, "b": 13.409, "c": 6.36}, "sites": [["Cs", "4c", 0, 0.3965, 0.25], ["Na", "4c", 0, 0.813, 0.25], ["Pt", "4a", 0, 0, 0], ["Sb", "8g", 0.1908, 0.1212, 0.25]], "relaxed_in": "r²SCAN+rVV10", "starting_structure": "a calculated one, made by putting other elements into a structure from the Materials Project or the Crystallography Open Database and relaxing it with the learned potential PET-OMat"}, "ground_state": {"method": "r²SCAN+rVV10", "program": "our DFT code", "energy_above_hull_meV_per_atom": 36, "magnetic_order": "none"}, "notes_on_the_results": {"notes": ["The highest energy at which Cs 5p holds most of the states is −9.12 eV, and the next band begins 0.55 eV above that."]}, "run_times": {"this_property": ["Our DFT code, r²SCAN+rVV10 single point with density of states (10 atoms, 5×5×5 k-mesh, 9×9×9 k-mesh for the density of states): 26 s on 16 vCPUs (Intel Xeon)."]}}